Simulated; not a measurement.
{"reaction": "ScCp2(SMe) → ScCp2 + SMe", "what": "Loss of SMe from bis(cyclopentadienyl)(methanethiolato)scandium as a radical, in the gas", "ligands": {"Cp": "cyclopentadienyl", "SMe": "methanethiolato"}, "about": "Each species is calculated as one uncharged molecule in vacuum, in its lowest form found, whatever its form in a real solid, liquid or vapour. Molecules are chosen to fill series, and some have never been made.", "series": ["Loss of SMe from MCp2(SMe) as a radical, in the gas", "Loss of X from ScCp2X as a radical, in the gas", "Loss of SMe from Sc(SMe)Z2 as a radical, in the gas"], "method": {"program": "The DFT code, in Gaussian basis sets, with all electrons and scalar relativity (X2C).", "structures": "Shapes, conformers and spins were searched with the learned potential OrbMol-v2. The lowest few of each spin were then relaxed in PBE0-D3(BJ), which also gave the harmonic vibrations. That used x2c-TZVPPall on C and H, and the energies' basis on other atoms.", "energies": "Single points on those structures, each with a search for lower electronic states, in x2c-TZVPPall (quadruple zeta from K on) with added diffuse functions, and with no counterpoise correction. Open shells are unrestricted, and so is a singlet where that lowers it. Each species has the spin that is lowest in ωB97M-V, which is the main method. ωB97M(2) is a double hybrid. Its second-order term can fail badly for a partly filled d shell, above all in the first row.", "CCSD(T)": "On restricted Hartree–Fock orbitals, in x2c-TZVPPall, plus MP2's change on going to x2c-QZVPPall with added diffuse functions. Hf to Hg instead have cc-pwCVTZ-PP and cc-pwCVQZ-PP, with core potentials. The valence is correlated, with any shells just under it, and the rest is frozen. It isn't extrapolated to a complete basis.", "thermal_terms": "An ideal gas at 1 bar, of rigid rotors with PBE0-D3(BJ)'s unscaled harmonic vibrations. The entropy of modes under about 100 cm⁻¹ is damped by Grimme's formula. Only one conformer counts, so entropies and free energies of floppy molecules are rough. All the methods share these terms, and the spin–orbit shift.", "charges_and_bond_orders": "Intrinsic charges and spin populations come from the DFT code's own form of intrinsic atomic orbitals, and bond orders are Wiberg–Mayer indices in similar orbitals.", "spin_orbit_coupling": "Only degenerate radicals' first-order lowering is counted, from their PBE0 orbitals, or for a free atom from the DFT code's built-in PBE atom."}, "check_against_measurements": "This reaction counts as unchecked, as the check had too few cases like it. On 30 measured transition metals' bond enthalpies (nearly all to F, Cl or methyl, and none of them to Zr or Hf), ωB97M-V is off by a mean of 18 kJ/mol (4.8%), and passes the marks that were set beforehand.", "check_of_the_search": "Of 139 random reactions that were searched again, with 2.5 times the effort and other random starts, 0 of 263 species and 2 of 32 saddles came out over 4 kJ/mol lower. The largest fall in a barrier was 41 kJ/mol (13%). The reaction enthalpies moved by a mean of 0.1 kJ/mol (0.04%). That leaves out 1 whose repeat hadn't ended.", "products_less_reactants": {"enthalpy_at_298_K_kJ_per_mol": {"ωB97M-V": 339.8, "PBE0-D3(BJ)": 338.5, "r²SCAN-D4": 343.6, "ωB97M(2)": 358.4, "CCSD(T)": 359.3}, "agreement": "The 5 values agree on its sign. They span 21 kJ/mol, or 6% of ωB97M-V's.", "its_parts_kJ_per_mol": {"ωB97M-V electronic energy": 356.6, "spin–orbit shift": -2.8, "PBE0-D3(BJ) zero-point energy": -17.8, "heating to 298 K": 3.9}, "PBE0-D3(BJ)_entropy_at_298_K_J_per_mol_K": 183, "ωB97M-V_Gibbs_energy_at_1_bar_kJ_per_mol": {"298 K": 285, "500 K": 249, "700 K": 212}, "D3(BJ)_dispersion's_part_of_PBE0's_value_kJ_per_mol": 22.3}, "the_broken_bond_in_PBE0-D3(BJ)": {"ligand": "SMe", "distances_Å": {"Sc–S": 2.427}, "bond_order": 0.91, "relaxed_force_constant_N_per_m": 147, "ligand's_intrinsic_charge_e": -0.41, "ligand's_Bader_charge_e": -0.65, "electronic_energy_to_part_the_unrelaxed_fragments_kJ_per_mol": 372, "their_relaxation_afterwards_kJ_per_mol": {"the rest": -16, "the ligand": -1}}, "ceilings_on_the_rate": {"method": "A rough ceiling, as no path was searched: the equilibrium constant, times the rate at which the two products would rejoin if every collision of hard spheres 5 Å across did so, and at most kT/h. A barrier to rejoining, a change of spin or the need to line up makes the real rate lower, perhaps by powers of ten. It's the forward rate alone, in the high-pressure limit, so a small molecule at a reactor's pressure can be far slower, and a surface far faster. The rates aren't checked against measurements, and an error of 10 kJ/mol changes one 8-fold at 300 °C. The methods share their entropies, whose error can be tenfold too, and isn't in the spread.", "200 °C": {"log10_of_the_rate_per_s": {"ωB97M-V": -18.2, "PBE0-D3(BJ)": -18.0, "r²SCAN-D4": -18.6, "ωB97M(2)": -20.2, "CCSD(T)": -20.3}, "spread_across_methods_in_powers_of_ten": 2.3, "in_ωB97M-V": {"set_by": "the products' parting", "ΔH_kJ_per_mol": 339, "log10_of_the_prefactor_of_exp(−ΔH/RT)_per_s": 19.3}}, "300 °C": {"log10_of_the_rate_per_s": {"ωB97M-V": -11.7, "PBE0-D3(BJ)": -11.6, "r²SCAN-D4": -12.0, "ωB97M(2)": -13.4, "CCSD(T)": -13.5}, "spread_across_methods_in_powers_of_ten": 1.9, "in_ωB97M-V": {"set_by": "the products' parting", "ΔH_kJ_per_mol": 339, "log10_of_the_prefactor_of_exp(−ΔH/RT)_per_s": 19.2}}, "400 °C": {"log10_of_the_rate_per_s": {"ωB97M-V": -7.1, "PBE0-D3(BJ)": -7.0, "r²SCAN-D4": -7.4, "ωB97M(2)": -8.6, "CCSD(T)": -8.6}, "spread_across_methods_in_powers_of_ten": 1.6, "in_ωB97M-V": {"set_by": "the products' parting", "ΔH_kJ_per_mol": 338, "log10_of_the_prefactor_of_exp(−ΔH/RT)_per_s": 19.1}}}, "species": [{"species": "ScCp2(SMe)", "name": "bis(cyclopentadienyl)(methanethiolato)scandium", "formula": "C11H13SSc", "spin": "singlet", "starts_relaxed": {"by the learned potential": 32, "by DFT, until clearly higher": 2}, "in_PBE0-D3(BJ)": {"bonds_to_the_centre": [{"ligand": "Cp", "count": 2, "binds": "by 5 of its 5 possible donor atoms", "distances_Å": {"Sc–C": [2.448, 2.452, 2.455, 2.461, 2.465]}, "sum_of_those_bonds'_orders": 1.04, "ligand's_intrinsic_charge_e": -0.41}, {"ligand": "SMe", "count": 1, "distances_Å": {"Sc–S": 2.427}, "bond_order": 0.91, "relaxed_force_constant_N_per_m": 147, "ligand's_intrinsic_charge_e": -0.41}], "angles_degrees": {"Cp–Sc–Cp": [138], "Cp–Sc–S": [106, 116]}, "centre's_charge_e": {"intrinsic": 1.21, "Bader": 1.8}, "dipole_moment_D": 2.55, "highest_filled_level_eV": -6.15, "orbital_gap_eV": 4.65, "zero_point_energy_kJ_per_mol": 546.2, "entropy_at_298_K_J_per_mol_K": 483, "strongest_harmonic_infrared_bands_[cm⁻¹,km/mol]": [[430, 40], [808, 270], [814, 98], [1042, 58], [3055, 46]], "atoms_Å": "Sc 0.000 0.000 0.000; C -2.050 1.263 0.510; C -2.086 0.962 -0.868; C -2.190 -0.437 -1.004; C -2.219 -1.000 0.290; C -2.139 0.053 1.225; H -1.973 2.251 0.942; H -2.032 1.675 -1.675; H -2.228 -0.983 -1.935; H -2.298 -2.051 0.525; H -2.142 -0.049 2.298; C 2.264 -0.852 0.441; C 1.376 -1.642 1.203; C 0.788 -0.818 2.183; C 1.296 0.488 2.016; C 2.215 0.463 0.943; H 2.857 -1.185 -0.396; H 1.187 -2.697 1.066; H 0.070 -1.130 2.925; H 1.038 1.349 2.615; H 2.769 1.304 0.556; C -0.067 0.901 -3.486; S 1.061 0.476 -2.130; H -0.971 0.294 -3.473; H 0.452 0.728 -4.428; H -0.344 1.954 -3.437"}}, {"species": "ScCp2", "name": "bis(cyclopentadienyl)scandium", "formula": "C10H10Sc", "spin": "doublet", "⟨S²⟩_in_ωB97M-V": 0.751, "starts_relaxed": {"by the learned potential": 32, "by DFT, until clearly higher": 2}, "in_PBE0-D3(BJ)": {"bonds_to_the_centre": [{"ligand": "Cp", "count": 2, "binds": "by 5 of its 5 possible donor atoms", "distances_Å": {"Sc–C": [2.399, 2.401, 2.453, 2.457, 2.49]}, "sum_of_those_bonds'_orders": 1.05, "ligand's_intrinsic_charge_e": -0.58}], "angles_degrees": {"Cp–Sc–Cp": [179]}, "centre's_charge_e": {"intrinsic": 1.16, "Bader": 1.52}, "centre's_intrinsic_spin_population": 0.86, "dipole_moment_D": 0.36, "highest_filled_level_eV": -3.63, "orbital_gap_eV": 2.68, "zero_point_energy_kJ_per_mol": 435.0, "entropy_at_298_K_J_per_mol_K": 422, "strongest_harmonic_infrared_bands_[cm⁻¹,km/mol]": [[394, 21], [748, 80], [790, 176], [1004, 65], [1029, 53]], "atoms_Å": "Sc 0.000 0.000 0.000; C -1.691 0.811 1.496; C -2.271 -0.244 0.739; C -1.635 -1.451 1.122; C -0.672 -1.145 2.106; C -0.701 0.245 2.338; H -1.988 1.849 1.474; H -3.087 -0.151 0.038; H -1.858 -2.436 0.740; H -0.018 -1.855 2.593; H -0.088 0.781 3.047; C 0.988 1.532 -1.558; C 2.082 0.999 -0.831; C 2.183 -0.373 -1.136; C 1.160 -0.701 -2.049; C 0.415 0.475 -2.316; H 0.682 2.568 -1.576; H 2.735 1.550 -0.170; H 2.915 -1.058 -0.733; H 0.986 -1.676 -2.480; H -0.405 0.562 -3.012"}}, {"species": "SMe", "name": "methanethiyl radical", "formula": "CH3S", "smiles": "C[S]", "spin": "doublet", "⟨S²⟩_in_ωB97M-V": 0.753}], "run_times": ["search over shapes, conformers and spins, with the learned potential OrbMol-v2, 3 runs (5 to 26 atoms): 11 to 142 s each on 4 vCPUs (AMD EPYC, Intel Xeon).", "PBE0-D3(BJ) relaxations and vibrations, in the DFT code (26 atoms): 308 s on 16 vCPUs (AMD EPYC).", "single points in four functionals, with PBE0's charges and bond orders, in the DFT code (26 atoms): 171 s on 16 vCPUs (AMD EPYC).", "PBE0-D3(BJ) relaxations and vibrations, in the DFT code (21 atoms): 555 s on 8 vCPUs (AMD EPYC).", "single points in four functionals, with PBE0's charges and bond orders, in the DFT code (21 atoms): 391 s on 8 vCPUs (AMD EPYC).", "PBE0-D3(BJ) relaxations and vibrations, in the DFT code (5 atoms): 32 s on 4 vCPUs (AMD EPYC).", "single points in four functionals, with PBE0's charges and bond orders, in the DFT code (5 atoms): 24 s on 4 vCPUs (AMD EPYC).", "CCSD(T) in a triple-zeta basis, and MP2 in a quadruple-zeta one, in the DFT code, 2 runs (21 to 26 atoms): 45 to 139 s each on one H200.", "CCSD(T) in a triple-zeta basis, and MP2 in a quadruple-zeta one, in the DFT code (5 atoms): 15 s on 4 vCPUs (AMD EPYC).", "PBE0-D3(BJ) single points of the two unrelaxed fragments, in the DFT code (21 atoms): 31 s on 8 vCPUs (AMD EPYC)."]}